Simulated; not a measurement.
{"formula": "Nb2Ru5Ir", "space_group": "Pbam", "property": "orbital make-up of the electronic states", "method": {"name": "r²SCAN, with Löwdin's projections of the states", "program": "our DFT code", "known_error": "In our tests on 61 crystals, our DFT code and VASP agreed within 0.05 eV on a centre and 1 point on a share nine times in ten, but another choice of orbitals often changes a share by 10 to 60% of itself, and typically moves a centre by 0.1 eV, or by 0.3 for an early metal's d and 0.7 for a metal's p."}, "notes": ["Our DFT code projects the states on free atoms' orbitals, made orthogonal by Löwdin's method, and our own script averages over energy, so counts and shares are approximate.", "A shell's centre is the mean energy of the middle 80% of its filled states, over all its element's atoms, and its marks are the means around their 10% and 90% points. Its count includes its share of the bonds, so a formally empty shell has one too.", "Energies are from the Fermi level, and states are counted down to −12 eV, or −17 for Nb 4d. A shell may have gaps between its marks, so its centre is a mean and needn't be a level. Weight in a distant band can pull a mark far out, and the centre too.", "Densities of states are of both spins, and are converged to about 5%, except beside narrow peaks and in dips. Those at the Fermi level are averaged over about 0.1 eV, so beside a steep edge they take in its tail.", "The rest of the states lies in shells that aren't named, such as most elements' outer s, or in no orbital, as between the atoms. Most metals' empty p shells aren't projected on, so their neighbours' counts and shares take in part of that weight.", "These states are calculated without spin–orbit coupling, which would split Ir 5d."], "values": {"filled_shells": {"Nb 4d": {"electrons_per_atom": 4.1, "centre_eV": -2.93, "lower_mark_eV": -5.3, "upper_mark_eV": -0.6}, "Ru 4d": {"electrons_per_atom": 7.2, "centre_eV": -2.64, "lower_mark_eV": -5.0, "upper_mark_eV": -0.6}, "Ir 5d": {"electrons_per_atom": 7.8, "centre_eV": -3.36, "lower_mark_eV": -5.3, "upper_mark_eV": -0.9}}, "states_at_the_fermi_level_per_eV_per_atom": 0.99, "mean_states_per_eV_per_atom_in_ranges_from_the_fermi_level": {"−1.5 to 0 eV": 1.2, "−0.3 to 0 eV": 1.05, "0 to 0.3 eV": 0.9, "0 to 1.5 eV": 0.59}, "shares_at_the_fermi_level_percent": {"Ru 4d": 66, "Nb 4d": 14, "Ir 5d": 8, "the rest": 11}, "states_at_the_fermi_level_per_eV_per_atom_of_its_element": {"Nb 4d": 0.57, "Ru 4d": 1.04, "Ir 5d": 0.65}}, "structure": {"cell": {"a": 5.478, "b": 10.962, "c": 3.878}, "sites": [["Nb", "4g", 0.2485, 0.1266, 0], ["Ru", "2b", 0, 0, 0.5], ["Ru", "4g", 0.2482, 0.8749, 0], ["Ru", "4h", 0.0008, 0.2512, 0.5], ["Ir", "2d", 0, 0.5, 0.5]], "relaxed_in": "r²SCAN", "starting_structure": "a calculated one from the Alexandria database"}, "ground_state": {"method": "r²SCAN", "program": "our DFT code", "energy_above_hull_meV_per_atom": 27, "magnetic_order": "none"}, "notes_on_the_results": {"notes": ["Within 1.5 eV of the Fermi level the density of states, per eV and atom and averaged over about 0.1 eV, is highest (1.69) at the lower end of that range. Within 1.5 eV of the Fermi level it is lowest (0.36) at +1.00 eV."]}, "run_times": {"this_property": ["Our DFT code, r²SCAN single point with density of states (16 atoms, 252 k-points, 1,224-point k-mesh for the density of states): 96 s on 16 vCPUs (Intel Xeon)."]}}